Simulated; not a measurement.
{"material": "amorphous Al₅₆Zr₂₆Hf₁₈ oxynitride with 50% N", "nominal_atomic_percent": {"Al": 23.57, "Hf": 7.58, "N": 28.96, "O": 28.96, "Zr": 10.94}, "how_its_cells_were_made": "The learned potential PET-MAD-S 1.6 cooled 6 melts of about 101 atoms (starting temperature 3600 to 4300 K) at 79 to 95 K/ps, with its pressure corrected to DFT's, to 45% of their starting temperature, and then to 300 K in a few ps. VASP, in r²SCAN+rVV10 without spin, then relaxed each glass's atoms and volume at 0 K. Springs kept the hot anions from pairing. So fast a quench leaves more disorder than a real glass has, and the composition may really crystallise or unmix.", "cell": "Number 5 of 6. One cell's values scatter about the glass's.", "atoms_in_the_cell": {"Al": 23, "Hf": 8, "N": 29, "O": 29, "Zr": 11}, "structure": {"method": "A learned potential's quench, last relaxed in r²SCAN+rVV10 by our DFT code.", "cubic_cell_side_angstrom": 10.753, "positions_angstrom": {"Al": [[1.93, 8.08, 3.01], [6.47, 3.95, 9.68], [6.27, 3.11, 4.14], [4.25, 2.4, 0.65], [4.67, 5.05, 7.57], [0.87, 9.47, 1.23], [9.3, 8.26, 1.79], [0.95, 6.49, 0.38], [9.0, 5.41, 10.47], [3.67, 2.97, 5.59], [7.02, 7.8, 0.37], [6.17, 0.94, 10.1], [0.8, 0.02, 4.47], [3.66, 3.81, 2.76], [6.1, 5.27, 1.47], [3.3, 0.16, 6.73], [3.74, 4.79, 10.54], [3.94, 7.59, 0.29], [3.59, 10.31, 10.01], [5.54, 5.62, 4.81], [7.69, 2.77, 1.39], [6.09, 3.03, 6.92], [3.31, 2.29, 8.6]], "Hf": [[0.3, 9.74, 7.21], [1.23, 5.33, 4.39], [0.84, 3.28, 9.94], [5.89, 0.01, 5.19], [6.75, 0.04, 2.14], [0.57, 3.36, 6.85], [3.3, 7.72, 5.98], [0.34, 6.56, 7.78]], "N": [[9.75, 8.16, 7.29], [5.11, 10.15, 3.34], [6.65, 1.92, 5.54], [9.81, 2.33, 9.56], [2.93, 3.15, 10.21], [1.57, 9.98, 3.01], [4.63, 3.94, 4.34], [1.98, 4.46, 2.77], [8.74, 7.08, 0.47], [5.52, 6.9, 0.84], [3.6, 0.47, 8.48], [7.5, 4.39, 0.44], [9.24, 2.3, 2.28], [0.68, 7.68, 1.73], [6.72, 0.41, 8.45], [4.81, 7.28, 4.7], [7.61, 1.11, 0.46], [1.87, 7.23, 4.6], [7.22, 8.89, 1.85], [6.19, 4.97, 6.47], [4.77, 0.41, 0.55], [4.26, 3.23, 7.32], [9.07, 5.81, 8.61], [4.64, 4.18, 1.28], [6.99, 9.35, 6.26], [7.36, 3.33, 8.22], [6.56, 5.85, 3.17], [9.9, 9.71, 0.67], [9.49, 2.51, 6.47]], "O": [[3.38, 2.02, 2.31], [8.27, 6.46, 5.56], [0.96, 4.68, 8.41], [10.13, 10.08, 5.37], [3.41, 6.15, 7.11], [0.78, 2.0, 0.86], [2.0, 3.64, 5.47], [1.73, 10.67, 5.99], [7.73, 0.14, 3.94], [4.35, 9.52, 6.45], [1.63, 8.24, 7.38], [0.38, 7.38, 9.67], [10.75, 4.92, 0.26], [4.28, 8.71, 9.71], [7.95, 3.82, 4.34], [7.21, 8.48, 9.47], [6.44, 2.31, 2.59], [10.65, 5.25, 6.16], [3.97, 1.2, 5.46], [2.26, 10.12, 0.38], [5.08, 5.1, 9.32], [3.52, 8.25, 1.98], [5.49, 2.54, 10.06], [10.28, 4.77, 3.43], [9.12, 7.8, 3.53], [9.9, 10.42, 8.71], [0.26, 1.69, 4.17], [2.74, 6.27, 10.74], [1.54, 2.19, 8.11]], "Zr": [[9.3, 8.43, 9.49], [8.66, 8.52, 5.53], [8.78, 1.9, 4.47], [8.53, 5.8, 3.72], [5.95, 9.42, 8.08], [5.47, 7.91, 2.87], [3.45, 10.74, 2.23], [0.47, 2.99, 2.56], [9.69, 1.03, 0.44], [8.58, 1.61, 8.14], [8.33, 4.85, 7.0]]}}, "density": {"method": "The volume that VASP's r²SCAN+rVV10 gave after the learned potential's quench.", "known_error": "It was 4% from the measured density (root mean square) in 45 oxide glasses and dense films.", "g_per_cm3": 5.24}, "thermal_conductivity": {"method": "Calculated by the harmonic theory of Allen and Feldman, in r²SCAN+rVV10 without spin, by our plane-wave PAW DFT code. That relaxed the cell's atoms again at its volume, to 0.003 eV/Å, and found its force constants by perturbation theory, at 500 eV and Γ. They were interpolated to 4×4×4 wavevectors, with the long-ranged forces of the Born charges. A mode's diffusivity sums its couplings to the others by the heat flux, and we gave that sum's delta function a Gaussian's standard deviation of 1.4 meV, which is four spacings of the lower half of the modes. The modes have Bose–Einstein statistics, and the structure is frozen at every temperature. Anharmonicity, the long free paths of sound waves, any electrons' heat and a film's interfaces are left out.", "known_error": "It usually reads low, and it failed its check on films. For about 55 bulk oxide glasses at room temperature, it gave a median 0.8 of the measured value, and 0.65 to 1.1 for eight in ten. About a quarter of those were measured as diffusivities, which we multiplied by our own heat capacities. For 19 oxide and nitride films the median was 0.8 too, but that range was 0.5 to 1.6, and it predicted the changes between one laboratory's films no better than assuming none. In–Zn and In–Ga–Zn oxides read 0.45 to 0.75, and no oxide of Hf or Zr could be checked. Other temperatures are nearly unchecked, and the cold values can be much lower still, as Si₃N₄'s was at 100 K.", "at_300_k_w_per_m_k": 0.911, "along_x_y_and_z_at_300_k_w_per_m_k": [0.883, 0.862, 0.988], "by_temperature_w_per_m_k": {"100 K": 0.379, "150 K": 0.572, "200 K": 0.72, "250 K": 0.83, "300 K": 0.911, "400 K": 1.02, "500 K": 1.08, "600 K": 1.11}}, "dielectric_response": {"method": "Perturbation theory in r²SCAN+rVV10 by our DFT code, on a shifted 2×2×2 mesh, with the ions' part from the harmonic modes at Γ. One soft mode can dominate that part in a cell.", "known_error": "These weren't themselves checked against measurements. In 356 oxide cells both constants were a median 2% above those of a method in VASP, whose static constant erred by about 25% against measured oxides. That one was 1.6 to 1.8 times too high for five of nine films with much La or Zr, and only 0.4 to 0.6 of the four highest measured constants, those of Nb₂O₅, SrTa₂O₆, LaLuO₃ and a bismuth borate.", "electronic_dielectric_constant": 4.73, "static_dielectric_constant": 16.2, "mean_born_charges_e": {"Al": 2.74, "Hf": 4.53, "N": -2.81, "O": -2.36, "Zr": 4.6}}, "run_times": ["r²SCAN+rVV10 relaxation, perturbation theory with a field and Allen–Feldman sums in our DFT code (100 atoms): 574 s on 16 vCPUs (AMD EPYC)."]}